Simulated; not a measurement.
{"material": "amorphous As₄₉Te₃₀Se₂₁", "nominal_atomic_percent": {"As": 49.0, "Se": 21.0, "Te": 30.0}, "how_its_cells_were_made": "A learned potential (a NEP) cooled 6 melts of about 100 atoms (starting temperature 1200 K) at 0.7 K/ps, under 0.3 GPa, and another, PET-MAD, annealed them. VASP, in r²SCAN+rVV10 without spin, then relaxed each glass's atoms and volume at 0 K. The melts were cooled under a load, which was chosen to bring six trial glasses near their measured densities. So fast a quench leaves more disorder than a real glass has, and the composition may really crystallise or unmix.", "cell": "Number 3 of 6. One cell's values scatter about the glass's.", "atoms_in_the_cell": {"As": 48, "Se": 21, "Te": 30}, "structure": {"method": "A learned potential's quench, last relaxed in r²SCAN+rVV10 by our DFT code.", "cubic_cell_side_angstrom": 14.584, "positions_angstrom": {"As": [[9.67, 7.68, 2.23], [8.15, 10.8, 3.12], [10.62, 1.89, 1.04], [7.64, 5.0, 10.26], [13.9, 10.13, 10.42], [2.24, 8.81, 8.61], [3.09, 1.42, 11.14], [8.66, 5.03, 4.11], [10.13, 6.67, 13.25], [13.67, 13.79, 10.53], [3.18, 1.8, 7.35], [0.81, 2.38, 11.4], [5.84, 6.7, 5.97], [7.98, 9.28, 11.3], [2.29, 11.13, 14.34], [5.08, 13.57, 0.46], [0.0, 5.48, 6.59], [2.53, 7.72, 10.88], [13.72, 8.83, 5.21], [8.88, 13.94, 4.17], [9.85, 2.38, 9.45], [10.24, 12.21, 5.44], [10.96, 7.44, 11.06], [12.68, 13.32, 0.49], [7.96, 11.29, 6.13], [10.74, 13.29, 13.47], [12.44, 4.22, 6.25], [1.5, 10.97, 9.62], [1.95, 8.45, 2.81], [7.61, 8.89, 1.62], [3.51, 9.91, 1.47], [4.24, 4.41, 1.4], [8.78, 7.47, 4.55], [4.14, 4.49, 8.66], [13.31, 2.39, 4.75], [2.91, 0.11, 0.03], [11.92, 5.72, 4.3], [12.5, 2.43, 14.1], [2.5, 13.88, 12.31], [12.55, 12.48, 8.73], [0.91, 3.18, 1.89], [0.05, 10.01, 14.23], [10.41, 9.84, 11.67], [2.71, 0.07, 9.1], [4.72, 12.78, 11.82], [8.96, 7.7, 9.6], [8.27, 10.34, 14.32], [14.27, 6.53, 4.36]], "Se": [[5.78, 6.15, 9.26], [10.82, 7.31, 5.81], [0.92, 3.98, 9.58], [6.28, 4.79, 4.57], [14.47, 8.5, 1.41], [6.9, 13.34, 5.5], [6.15, 14.33, 13.02], [5.36, 6.51, 1.7], [14.05, 0.6, 14.43], [8.96, 5.42, 1.74], [10.61, 9.8, 14.09], [13.59, 11.91, 12.09], [9.3, 0.53, 14.16], [2.08, 5.29, 1.88], [10.52, 10.66, 3.6], [1.69, 12.94, 1.22], [3.72, 9.5, 11.83], [1.25, 9.92, 4.59], [0.93, 3.28, 4.35], [8.26, 12.27, 1.24], [5.44, 2.63, 7.76]], "Te": [[8.77, 0.6, 7.86], [14.54, 0.43, 6.11], [11.97, 14.54, 7.14], [10.18, 9.65, 8.27], [8.31, 11.63, 8.74], [3.4, 5.87, 6.52], [6.14, 0.76, 2.16], [7.38, 3.41, 13.47], [7.61, 7.37, 13.05], [9.98, 4.08, 12.7], [4.97, 8.51, 4.22], [4.78, 9.59, 8.68], [13.2, 4.95, 10.17], [12.48, 2.31, 8.87], [5.15, 13.73, 9.4], [9.22, 4.57, 8.17], [4.16, 4.22, 13.31], [11.53, 0.34, 11.54], [9.32, 1.71, 5.36], [3.46, 14.54, 5.53], [6.58, 2.67, 10.86], [0.12, 8.22, 12.14], [1.35, 4.07, 13.33], [0.16, 11.78, 7.44], [4.7, 10.59, 6.14], [4.25, 8.01, 14.35], [13.67, 7.71, 7.69], [11.68, 0.02, 2.52], [13.16, 4.26, 1.43], [3.92, 1.74, 3.41]]}}, "density": {"method": "The volume that VASP's r²SCAN+rVV10 gave after the learned potential's quench.", "known_error": "It was about 4% under the measured density in 32 chalcogenide glasses and films.", "g_per_cm3": 4.86}, "thermal_conductivity": {"method": "Calculated by the harmonic theory of Allen and Feldman, in r²SCAN+rVV10 without spin, by our plane-wave PAW DFT code. That relaxed the cell's atoms again at its volume, to 0.003 eV/Å, and found its force constants by perturbation theory, at 300 eV and Γ. They were interpolated to 4×4×4 wavevectors, with the long-ranged forces of the Born charges. A mode's diffusivity sums its couplings to the others by the heat flux, and we gave that sum's delta function a Gaussian's standard deviation of 0.36 meV, which is four spacings of the lower half of the modes. The modes have Bose–Einstein statistics, and the structure is frozen at every temperature. Anharmonicity, the long free paths of sound waves, any electrons' heat and a film's interfaces are left out.", "known_error": "It usually reads low, and it failed its check on changes. For about 35 chalcogenide glasses and films at room temperature, it gave a median of about 0.75 of the measured value, and 0.6 to 1.15 for eight in ten. Most bulk selenides read about 0.7, as did Ge₂Sb₂Te₅, the best-measured film, while one laboratory's films and two Te-rich glasses mostly read high. It followed the changes among bulk Ge–Ga–Se glasses, but among like tellurides it did worse than assuming none. Other temperatures are unchecked, and many such glasses soften or crystallise below 600 K.", "cautions": ["Some of these results are doubtful; see the notes after them."], "at_300_k_w_per_m_k": 0.12, "along_x_y_and_z_at_300_k_w_per_m_k": [0.104, 0.12, 0.136], "by_temperature_w_per_m_k": {"100 K": 0.112, "150 K": 0.117, "200 K": 0.118, "250 K": 0.119, "300 K": 0.12, "400 K": 0.12, "500 K": 0.121, "600 K": 0.121}, "notes_on_the_results": {"cautions": ["In this cell, some interpolated modes away from Γ are imaginary, and are left out."]}}, "dielectric_response": {"method": "Perturbation theory in r²SCAN+rVV10 by our DFT code, on one shifted k-point, with the ions' part from the harmonic modes at Γ. One soft mode can dominate that part in a cell.", "known_error": "These weren't checked against measurements, and defect levels in a quenched cell's gap can inflate them. In 99 chalcogenide cells the electronic constant was a median 6% above that of a method in VASP, and the static one 9%. In this cell, the program warned that the k-points may be too few for this response.", "electronic_dielectric_constant": 11.7, "static_dielectric_constant": 16.8, "mean_born_charges_e": {"As": 0.89, "Se": -1.49, "Te": -0.38}}, "run_times": ["r²SCAN+rVV10 relaxation, perturbation theory with a field and Allen–Feldman sums in our DFT code (99 atoms): 1,036 s on 16 vCPUs (AMD EPYC)."]}